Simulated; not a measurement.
{"material": "amorphous SiO₂/largely crystalline HfO₂ with an oxide layer of Tl, at 3.6×10¹⁴ cations/cm²", "family": "thinner and thicker dipole layers between amorphous silica and largely crystalline hafnia", "design": {"dopant": "Tl", "codopant": null, "share": 50, "cations": 4}, "added_cations_1e14_per_cm2": {"Tl": 3.63}, "method": "Learned potentials made this structure. NEP89 quenched the two films, and PET-MAD relaxed them, and then, with every mass set to 25 u, melted the middle of the stack at 5000 K, held it at 3200 K for 4.5 ps, cooled it to 1400 K in 9 ps and then to 100 K, and relaxed it. r²SCAN at 500 eV (PAW, Γ point, dipole correction) then relaxed it for up to 12 steps, towards 0.12 eV/Å. Atoms tagged 0 stayed where the potentials put them, and those tagged 2 moved as one body. The undoped stacks' and crystalline oxides' values were calculated beforehand in the DFT code, with the same PAW files. A threshold shift is the vacuum step of a blank, which is the same stack with a layer of HfO₂, less this stack's. The blank's layer has as many cations as this one. What HSE06 adds to the blank is taken from a blank with eight. No cell was tested for whether bonds still join the silica to the hafnia.", "check_against_measurements": "At this dose the method failed its check. With La, Al and Y, mean shifts from the blank were 0.165 V off, where predicting no shift gives 0.166, though the three came out in the measured order. From the stack with no layer, which wasn't the check's zero, they were 0.05 V off. The measured values were interpolated or scaled from other doses, and the other elements and quantities are unchecked at this one. No measured shift was compared for Tl.", "limits": "There is no silicon channel, gate metal or fixed charge, and the layer was put at the interface by hand. The potentials have no explicit long-range electrostatics. PET-MAD's energies favour large dipoles more than r²SCAN's do, so it probably exaggerates differences between layers. The slab's free faces can set its gap. The melt's height is fixed by an assumed volume for each oxide, which the added thickness mostly repeats.", "note": "This is one small glass. Its step scatters from glass to glass by 0.6 to 1.2 V, depending on the layer, so only the mean of many is a prediction. A state's shares are as the DFT code divides it among the atoms, and another division would give other shares.", "zero_of_the_shifts": "The blank only adds HfO₂ to HfO₂, which should shift nothing, yet its vacuum step lies 0.21 ± 0.05 V from that of the stack with no layer, for an unknown cause. So the zero of these shifts is unsure by about that much, and those from the blank were mostly more negative than the measured ones.", "threshold_shift_of_all_cells_V": {"mean": -0.675, "standard_error": 0.078, "cells": 127, "mean_from_the_stack_with_no_layer": -0.463}, "r2SCAN": {"vacuum_step_hafnia_less_silica_eV": -1.479, "slab_gap_eV": 3.552, "highest_filled_state_shares": {"O": 0.62, "Si": 0.02, "Hf": 0.05, "Tl": 0.31}, "lowest_empty_state_shares": {"O": 0.37, "Si": 0.0, "Hf": 0.51, "Tl": 0.12}, "threshold_shift_V": 1.154, "largest_force_left_eV_per_angstrom": 0.118, "dopants": {"Tl": {"effective_coordination_number": 3.59, "oxygen_bond_angstrom": 2.643, "share_of_its_oxygens_on_Si": 0.46, "share_of_its_oxygens_on_Hf": 0.62}}, "Si_O_Si_bridges": 43, "oxygens_on_one_Si": 10, "O_O_bonds": 0}, "structure_from_the_learned_potentials": {"cell_angstrom": [10.5, 10.5, 28.0], "elements": "O Si O O O O Si O O O Si O O O Si O O Si O Si O Si O O O Si O Si Si O Si Si O O O O Si O O O O O Si O O O O O Si Si Si Si O O O O O O O O Si O O Si Si Si O O Si O Si O Hf O O O Hf Hf Hf O O O Hf Hf O O O Hf Hf O O Hf O O O O Hf O O Hf Hf Hf O O O O O O Hf O Hf O O O O O Hf O Hf Hf O Hf O Hf O O O O O O Hf O Hf O O O O O Hf Hf O O O O Tl O Tl Tl Tl O", "tags": "101011110110010110111010100010111101110000100001001010100100000101101100222222211122122112121111122112221122211121212121212121212211221212111211111111", "positions_angstrom": [[8.933, 2.15, 12.98], [9.276, 6.598, 8.835], [1.309, 10.02, 10.328], [2.996, 5.014, 5.118], [8.263, 3.078, 10.641], [9.178, 8.785, 10.803], [3.794, 4.971, 13.07], [10.124, 0.04, 12.269], [1.563, 6.036, 6.849], [8.737, 6.298, 10.328], [0.172, 9.345, 11.32], [9.256, 2.443, 7.403], [2.486, 1.594, 8.843], [8.05, 10.242, 13.849], [8.118, 1.306, 7.292], [7.554, 0.691, 11.327], [4.322, 6.19, 12.06], [5.619, 5.34, 8.389], [3.436, 1.082, 11.114], [2.684, 0.314, 9.857], [9.702, 4.517, 12.744], [3.418, 9.474, 7.372], [4.2, 3.445, 12.488], [8.483, 7.932, 8.317], [7.126, 9.363, 19.093], [4.455, 5.193, 5.821], [5.246, 6.572, 5.459], [1.819, 4.564, 6.186], [7.146, 3.925, 15.761], [4.248, 5.209, 7.479], [4.055, 2.631, 11.059], [1.273, 3.801, 10.179], [8.538, 7.096, 12.822], [0.945, 5.289, 10.691], [0.328, 7.123, 8.782], [6.588, 7.584, 11.095], [8.587, 0.592, 12.625], [2.907, 3.557, 10.312], [0.644, 3.569, 8.69], [4.739, 2.2, 7.535], [10.146, 8.079, 6.408], [4.772, 8.794, 6.797], [8.224, 7.552, 11.248], [6.522, 4.073, 7.87], [7.016, 1.912, 6.258], [3.622, 9.763, 8.975], [6.17, 6.789, 7.917], [5.598, 2.405, 10.484], [5.922, 2.996, 6.779], [5.887, 7.631, 6.544], [7.163, 1.884, 10.259], [8.675, 8.676, 6.891], [0.791, 8.087, 12.136], [8.685, 10.321, 6.94], [0.376, 2.798, 11.134], [0.257, 4.085, 6.083], [2.465, 3.141, 6.707], [2.212, 5.19, 13.092], [2.119, 8.528, 7.226], [7.323, 1.287, 8.706], [10.026, 3.853, 7.536], [3.101, 0.407, 6.639], [5.366, 3.873, 5.519], [5.75, 6.173, 11.33], [0.922, 7.451, 7.288], [9.44, 3.172, 11.824], [6.709, 5.339, 12.351], [9.201, 5.213, 7.936], [7.351, 6.189, 13.58], [5.518, 5.346, 9.97], [3.167, 1.871, 7.387], [7.318, 8.254, 6.054], [9.72, 2.365, 21.352], [8.365, 9.369, 22.812], [3.114, 5.865, 22.822], [8.365, 5.864, 22.814], [9.733, 5.864, 21.345], [7.063, 4.112, 22.451], [9.732, 9.366, 21.344], [0.702, 4.096, 17.041], [0.73, 2.93, 14.665], [6.439, 7.413, 17.143], [1.818, 7.614, 22.452], [7.07, 7.615, 22.444], [8.589, 3.918, 16.602], [8.306, 0.629, 20.862], [5.915, 2.367, 22.88], [8.662, 4.013, 18.696], [10.029, 4.414, 15.015], [3.056, 4.107, 20.871], [0.15, 6.155, 14.56], [1.81, 0.617, 22.459], [3.492, 4.227, 17.945], [4.432, 9.339, 19.264], [7.148, 5.416, 18.933], [5.968, 4.675, 16.636], [3.537, 0.716, 18.247], [0.662, 2.365, 22.882], [5.585, 4.113, 21.067], [1.414, 2.242, 16.37], [1.738, 4.42, 18.76], [4.48, 5.865, 21.35], [0.337, 4.112, 21.069], [5.925, 5.87, 22.872], [9.874, 9.469, 19.28], [9.752, 2.33, 19.247], [3.069, 7.617, 20.868], [5.584, 0.619, 21.068], [4.468, 2.366, 21.359], [1.88, 2.061, 18.555], [0.36, 0.545, 18.751], [4.738, 6.215, 19.211], [5.926, 9.364, 22.874], [3.098, 1.229, 16.346], [5.595, 7.617, 21.056], [7.85, 5.02, 14.645], [7.063, 0.618, 22.451], [4.654, 2.216, 19.302], [4.48, 9.367, 21.352], [6.591, 7.438, 19.046], [3.106, 2.368, 22.84], [3.092, 7.89, 18.57], [8.307, 4.106, 20.863], [5.39, 4.174, 18.611], [0.673, 5.869, 22.876], [9.901, 5.478, 19.24], [3.114, 9.368, 22.824], [1.824, 6.373, 18.722], [0.336, 0.619, 21.068], [3.055, 0.629, 20.873], [5.152, 6.535, 15.882], [5.404, 0.533, 17.485], [1.812, 4.112, 22.458], [8.357, 2.367, 22.831], [3.674, 7.54, 16.727], [0.347, 7.616, 21.059], [6.346, 7.145, 14.37], [8.32, 7.617, 20.858], [6.523, 0.722, 19.036], [0.615, 6.079, 12.488], [0.075, 0.888, 16.82], [0.672, 9.362, 22.875], [7.011, 2.741, 18.633], [6.754, 2.528, 15.19], [10.024, 7.461, 17.799], [2.03, 9.726, 18.362], [4.839, 1.154, 14.404], [10.343, 9.014, 14.689], [7.839, 0.43, 16.095], [4.39, 5.19, 14.536]]}, "structure_after_r2SCAN": {"cell_angstrom": [10.5, 10.5, 28.0], "elements": "O Si O O O O Si O O O Si O O O Si O O Si O Si O Si O O O Si O Si Si O Si Si O O O O Si O O O O O Si O O O O O Si Si Si Si O O O O O O O O Si O O Si Si Si O O Si O Si O Hf O O O Hf Hf Hf O O O Hf Hf O O O Hf Hf O O Hf O O O O Hf O O Hf Hf Hf O O O O O O Hf O Hf O O O O O Hf O Hf Hf O Hf O Hf O O O O O O Hf O Hf O O O O O Hf Hf O O O O Tl O Tl Tl Tl O", "tags": "101011110110010110111010100010111101110000100001001010100100000101101100222222211122122112121111122112221122211121212121212121212211221212111211111111", "positions_angstrom": [[8.993, 2.13, 12.952], [9.276, 6.598, 8.835], [1.311, 10.022, 10.318], [2.996, 5.014, 5.118], [8.305, 3.057, 10.62], [9.2, 8.762, 10.8], [3.832, 4.896, 13.069], [10.14, -0.003, 12.278], [1.563, 6.036, 6.849], [8.753, 6.284, 10.324], [0.194, 9.322, 11.312], [9.256, 2.443, 7.403], [2.486, 1.594, 8.843], [8.034, 10.243, 13.83], [8.118, 1.306, 7.292], [7.586, 0.679, 11.317], [4.378, 6.134, 12.102], [5.619, 5.34, 8.389], [3.454, 1.061, 11.102], [2.686, 0.31, 9.852], [9.78, 4.487, 12.689], [3.418, 9.474, 7.372], [4.237, 3.385, 12.477], [8.483, 7.932, 8.317], [7.331, 9.216, 18.971], [4.455, 5.193, 5.821], [5.246, 6.572, 5.459], [1.819, 4.564, 6.186], [7.291, 3.817, 15.655], [4.248, 5.209, 7.479], [4.085, 2.604, 11.042], [1.317, 3.783, 10.159], [8.602, 7.052, 12.801], [1.004, 5.277, 10.66], [0.328, 7.123, 8.782], [6.61, 7.554, 11.116], [8.615, 0.578, 12.614], [2.953, 3.542, 10.287], [0.644, 3.569, 8.69], [4.739, 2.2, 7.535], [10.146, 8.079, 6.408], [4.772, 8.794, 6.797], [8.246, 7.534, 11.248], [6.522, 4.073, 7.87], [7.016, 1.912, 6.258], [3.622, 9.763, 8.975], [6.17, 6.789, 7.917], [5.627, 2.385, 10.474], [5.922, 2.996, 6.779], [5.887, 7.631, 6.544], [7.19, 1.875, 10.256], [8.675, 8.676, 6.891], [0.831, 8.061, 12.105], [8.685, 10.321, 6.94], [0.43, 2.762, 11.102], [0.257, 4.085, 6.083], [2.465, 3.141, 6.707], [2.25, 5.105, 13.071], [2.119, 8.528, 7.226], [7.323, 1.287, 8.706], [10.026, 3.853, 7.536], [3.101, 0.407, 6.639], [5.366, 3.873, 5.519], [5.787, 6.132, 11.34], [0.922, 7.451, 7.288], [9.495, 3.142, 11.786], [6.791, 5.265, 12.291], [9.201, 5.213, 7.936], [7.436, 6.1, 13.529], [5.508, 5.344, 9.966], [3.167, 1.871, 7.387], [7.318, 8.254, 6.054], [9.92, 2.221, 21.219], [8.566, 9.225, 22.68], [3.315, 5.721, 22.69], [8.565, 5.721, 22.681], [9.933, 5.72, 21.212], [7.264, 3.969, 22.319], [9.933, 9.222, 21.211], [0.876, 3.988, 16.901], [0.863, 2.835, 14.538], [6.609, 7.263, 17.027], [2.018, 7.471, 22.32], [7.27, 7.472, 22.311], [8.738, 3.78, 16.489], [8.507, 0.485, 20.729], [6.116, 2.223, 22.748], [8.832, 3.873, 18.578], [10.191, 4.323, 14.963], [3.257, 3.964, 20.738], [0.229, 6.103, 14.525], [2.011, 0.473, 22.327], [3.665, 4.105, 17.803], [4.64, 9.18, 19.137], [7.337, 5.285, 18.82], [6.128, 4.548, 16.547], [3.735, 0.596, 18.076], [0.863, 2.221, 22.749], [5.786, 3.969, 20.935], [1.606, 2.137, 16.211], [1.907, 4.279, 18.632], [4.681, 5.722, 21.217], [0.537, 3.969, 20.936], [6.125, 5.726, 22.739], [10.094, 9.333, 19.143], [9.956, 2.203, 19.115], [3.27, 7.474, 20.735], [5.785, 0.475, 20.935], [4.669, 2.223, 21.226], [2.076, 1.942, 18.398], [0.557, 0.419, 18.609], [4.915, 6.065, 19.084], [6.126, 9.22, 22.741], [3.288, 1.113, 16.191], [5.796, 7.473, 20.923], [7.965, 4.94, 14.577], [7.264, 0.474, 22.318], [4.826, 2.072, 19.164], [4.68, 9.223, 21.219], [6.774, 7.296, 18.922], [3.307, 2.224, 22.708], [3.248, 7.776, 18.475], [8.508, 3.962, 20.73], [5.552, 4.036, 18.501], [0.874, 5.725, 22.743], [10.11, 5.316, 19.108], [3.314, 9.224, 22.691], [2.015, 6.234, 18.618], [0.537, 0.476, 20.936], [3.256, 0.485, 20.74], [5.261, 6.409, 15.825], [5.607, 0.379, 17.354], [2.012, 3.968, 22.326], [8.557, 2.223, 22.698], [3.81, 7.466, 16.629], [0.548, 7.472, 20.926], [6.393, 7.028, 14.297], [8.52, 7.474, 20.726], [6.73, 0.565, 18.904], [0.681, 6.045, 12.457], [0.294, 0.759, 16.672], [0.873, 9.219, 22.742], [7.186, 2.613, 18.535], [6.888, 2.424, 15.082], [10.218, 7.308, 17.691], [2.232, 9.616, 18.246], [5.068, 0.945, 14.23], [10.406, 8.892, 14.656], [8.026, 0.421, 16.046], [4.432, 5.061, 14.537]]}, "run_times": ["melt and quench of 2 cells with the learned potential PET-MAD, 64 runs (150 atoms): 1,851 to 4,333 s each on 4 vCPUs (AMD EPYC, Intel Xeon).", "r²SCAN relaxation, 127 runs (150 atoms): 107 to 1,980 s each on 16 vCPUs (AMD EPYC, Intel Xeon).", "HSE06 single point, 4 runs (150 atoms): 478 to 861 s each on 16 vCPUs (AMD EPYC, Intel Xeon)."]}